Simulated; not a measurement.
{"formula": "C28H28CdCl2N8", "space_group": "P-1", "property": "relaxed structure and formation energy", "method": {"name": "r²SCAN+rVV10", "program": "dft", "known_error": "On molecular and organic crystals with hydrogen in our tests, none with a Hubbard U, it put 14 formation energies 0.1 eV per atom below their measured enthalpies, and made volumes 5% too small, on average. Its competing phases and elements may have used one too. Put on one zero, their energies agreed within 0.13 meV per atom in nine of ten, but about one magnetic run in fifty ended in another state."}, "notes": ["The hull is built from a list of measured and predicted phases of these elements, in the same method. Most of those were relaxed by a learned potential and then loosely by DFT, which in a few left the potential's cell as it was.", "The formation energy leaves out zero-point energy, which matters with so much hydrogen.", "An organic compound can lie far above the hull and still keep, since its bonds change only over high barriers.", "The groups are judged by their atoms' distances, and leave out bonds to metals.", "A label such as C1 counts that element's sites, in the structure's order.", "The formation energy is relative to hcp Cd, graphite, N₂ molecules, H₂ molecules and Cl₂ molecules.", "Our list of phases has no other structure of this formula, so none was compared.", "The gap in r²SCAN+rVV10 is typically 20 to 30% too narrow, by our tests."], "structure": {"cell": {"a": 7.772, "b": 8.842, "c": 11.107, "alpha": 110.57, "beta": 91.05, "gamma": 108.95}, "sites": [["Cd", "1a", 0, 0, 0], ["C", "2i", 0.01, 0.2075, 0.3149], ["C", "2i", 0.0433, 0.3039, 0.8645], ["C", "2i", 0.0568, 0.6064, 0.1618], ["C", "2i", 0.0773, 0.708, 0.5937], ["C", "2i", 0.2231, 0.7877, 0.7898], ["C", "2i", 0.2338, 0.8125, 0.1052], ["C", "2i", 0.3019, 0.0668, 0.5174], ["C", "2i", 0.3591, 0.6266, 0.6073], ["C", "2i", 0.369, 0.14, 0.6499], ["C", "2i", 0.3919, 0.6319, 0.3838], ["C", "2i", 0.3928, 0.635, 0.1591], ["C", "2i", 0.3914, 0.1415, 0.4342], ["C", "2i", 0.4563, 0.7058, 0.5165], ["C", "2i", 0.4757, 0.71, 0.3002], ["N", "2i", 0.0686, 0.8248, 0.1003], ["N", "2i", 0.0818, 0.8412, 0.8068], ["N", "2i", 0.2243, 0.7048, 0.6621], ["N", "2i", 0.2324, 0.6818, 0.1413], ["H", "2i", 0.0189, 0.4938, 0.1868], ["H", "2i", 0.0519, 0.6538, 0.489], ["H", "2i", 0.1313, 0.1783, 0.3284], ["H", "2i", 0.1879, 0.3256, 0.8631], ["H", "2i", 0.1812, 0.9501, 0.4787], ["H", "2i", 0.2752, 0.5112, 0.3444], ["H", "2i", 0.2879, 0.4876, 0.5564], ["H", "2i", 0.3011, 0.0799, 0.7147], ["H", "2i", 0.3282, 0.8058, 0.8639], ["H", "2i", 0.3561, 0.8953, 0.0846], ["H", "2i", 0.3438, 0.0816, 0.3302], ["H", "2i", 0.3482, 0.4941, 0.1209], ["H", "2i", 0.4552, 0.648, 0.6897], ["H", "2i", 0.4906, 0.6837, 0.1003], ["Cl", "2i", 0.3513, 0.1978, 0.0726]], "relaxed_in": "r²SCAN+rVV10", "before_relaxation": {"source": "a measured one from the Crystallography Open Database", "space_group": "P-1", "cell": {"a": 7.87, "b": 8.845, "c": 11.081, "alpha": 106.73, "beta": 91.02, "gamma": 107.39}, "sites": [["Cd", "1a", 0, 0, 0], ["C", "2i", 0.006, 0.2051, 0.3034], ["C", "2i", 0.0369, 0.3076, 0.8635], ["C", "2i", 0.0614, 0.6029, 0.165], ["C", "2i", 0.0788, 0.7108, 0.6106], ["C", "2i", 0.2285, 0.7982, 0.7981], ["C", "2i", 0.2339, 0.8112, 0.1134], ["C", "2i", 0.3124, 0.0838, 0.5239], ["C", "2i", 0.3623, 0.6337, 0.6251], ["C", "2i", 0.3774, 0.1538, 0.6512], ["C", "2i", 0.3915, 0.6358, 0.3997], ["C", "2i", 0.3935, 0.6322, 0.1726], ["C", "2i", 0.3974, 0.1514, 0.4351], ["C", "2i", 0.4552, 0.707, 0.5277], ["C", "2i", 0.4721, 0.7061, 0.3095], ["N", "2i", 0.072, 0.8235, 0.1035], ["N", "2i", 0.087, 0.8496, 0.8141], ["N", "2i", 0.2278, 0.7119, 0.6767], ["N", "2i", 0.2342, 0.6791, 0.1498], ["H", "2i", 0.0184, 0.5059, 0.1907], ["H", "2i", 0.0425, 0.661, 0.5222], ["H", "2i", 0.1151, 0.1868, 0.322], ["H", "2i", 0.1626, 0.332, 0.8611], ["H", "2i", 0.2085, 0.9884, 0.4976], ["H", "2i", 0.2911, 0.5373, 0.3734], ["H", "2i", 0.3033, 0.5125, 0.5858], ["H", "2i", 0.3187, 0.1056, 0.7117], ["H", "2i", 0.3192, 0.8196, 0.8641], ["H", "2i", 0.3381, 0.8868, 0.0967], ["H", "2i", 0.3542, 0.1003, 0.3477], ["H", "2i", 0.3601, 0.5094, 0.1483], ["H", "2i", 0.4523, 0.6495, 0.6951], ["H", "2i", 0.4849, 0.6712, 0.1186], ["Cl", "2i", 0.3391, 0.1898, 0.063]]}}, "values": {"formation_energy_eV_per_atom": -0.083, "energy_above_hull_meV_per_atom": 188, "cohesive_energy_eV_per_atom": 4.91, "band_gap_eV": 4.05, "gap_is_direct": false, "least_direct_gap_eV": 4.06, "density_g_per_cm3": 1.64, "volume_Å3_per_atom": 9.98, "magnetic_order": "none", "covalent_groups_of_non_metals_per_formula_unit": {"C14H14N4": 2}, "dimensions_of_bonding": 1, "is_polar": false, "nearest_neighbours_Å": {"C–H": 1.08, "C–N": 1.32, "C–C": 1.37, "Cd–N": 2.34, "H–Cl": 2.49}, "neighbours": {"Cd": "4 N (2 at 2.34 and 2 at 2.38 Å) and 2 Cl at 2.64 Å [CdN₄Cl₂ octahedron, angles 86 to 94°]", "C1, C2, C3 and C4": "1 H at 1.08 Å, 1 C at 1.37 Å and 1 N at 1.37 Å (C–C–N 106 to 110°)", "C5 and C6": "1 H at 1.08 Å and 2 N at 1.32 to 1.35 Å (N–C–N 111°)", "C7, C9, C10 and C12": "1 H at 1.08 to 1.09 Å and 2 C at 1.39 Å (C–C–C 120 to 121°)", "C8 and C11": "2 H at 1.09 Å (109° apart), 1 N at 1.46 Å and 1 C at 1.50 to 1.51 Å (N–C–C 111°)", "C13 and C14": "3 C at 1.39 to 1.51 Å", "N1 and N2": "2 C at 1.32 to 1.37 Å (106° apart) and 1 Cd at 2.34 to 2.38 Å", "N3 and N4": "3 C at 1.35 to 1.46 Å", "H1, H2, H3, H4, H5, H6, H7, H8, H9, H10, H11, H12, H13 and H14": "1 C at 1.08 to 1.09 Å", "Cl": "1 H at 2.49 Å (bonded to another atom) and 1 Cd at 2.64 Å"}, "lowest_mixture_of_other_formulas": [{"formula": "C", "share_of_atoms": 0.403}, {"formula": "NH3", "space_group": "P2_13", "share_of_atoms": 0.358, "formation_energy_eV_per_atom": -0.365, "structure_is_from": "the Materials Project"}, {"formula": "Cd(NH3)2Cl2", "space_group": "C2/m", "share_of_atoms": 0.164, "formation_energy_eV_per_atom": -0.738, "structure_is_from": "the Materials Project"}, {"formula": "CH4", "space_group": "I-43m", "share_of_atoms": 0.075, "formation_energy_eV_per_atom": -0.258, "structure_is_from": "the Materials Project"}], "energy_above_that_mixture_meV_per_atom": 188}, "measured": ["Measured at 173 K: a = 7.870 Å, b = 8.845 Å, c = 11.081 Å, α = 106.73°, β = 91.02° and γ = 107.39° (Acta Crystallographica E, 2006; COD 2209885). The relaxed volume is 4.6% smaller. In the measured cell, the relaxed fractional coordinates put every atom but H within 0.19 Å of its measured place, and every H within 0.37 Å. A measured place of H is often rough, above all where it was found with X-rays, which hardly see H and put it too near the atom that it is bonded to."], "notes_on_the_results": {"notes": ["DFT reaches this structure both by itself and after a learned potential has taken the relaxation's first steps. No distortion of lower symmetry was looked for, except any that an order of spins or orbitals brings, so the crystal may be unstable against one.", "The strongest bonds, judged by their lengths, form chains, and the shortest contact between those is H–H at 2.09 Å. Between atoms other than H it is C–C at 3.31 Å.", "No moments survive from a start with parallel spins.", "The band gap is indirect, from the zone-boundary point k = (0, 0.5, 0) to the zone-boundary point k = (0, 0.5, −0.5). The least direct gap lies at the zone-boundary point k = (0, 0.5, −0.5). Here k is in the reciprocal axes of the conventional cell."]}, "run_times": {"relaxation_and_ground_state": ["The learned potential PET-MAD, first guess at the structure, which DFT may not use (67 atoms): 39 s on 4 vCPUs (AMD EPYC).", "r²SCAN+rVV10 single point, 2 runs (67 atoms, 18 k-points, spin-polarised): 20 to 24 s each on 16 vCPUs (AMD EPYC).", "r²SCAN+rVV10 relaxation, 5 runs (67 atoms): from 12 s (12 k-points, 2 steps) to 55 s (18 k-points, 15 steps) on 16 vCPUs (AMD EPYC), summing to 2.9 min.", "r²SCAN+rVV10 single point with band energies, 2 runs (67 atoms, 18 k-points): 22 s (bands at 53 k-points) and 44 s (bands at 95 k-points) on 16 vCPUs (AMD EPYC).", "Together these used 78 vCPU-minutes."]}}